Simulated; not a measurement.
{"material": "amorphous Si₄O₅N₂", "defect": "O in place of N", "method": "These results are calculated by density functional theory, in the hybrid HSE06 unless a key names another functional. The film is modelled by 6 periodic cells, with no surface, which were chosen from 32 for a low energy, a wide gap and few dangling bonds. First learned NEP potentials quenched them from the melt at about 4 K/ps and a chosen density, with springs against gas molecules, and the learned PET-MAD-S 1.6 annealed those. r²SCAN then aged each by keeping whichever of over 100 local disturbances lowered it, and r²SCAN+rVV10 relaxed it to zero stress. Plain r²SCAN then relaxed its atoms once more. Each site is a random N atom of a cell. The film only relaxes about the defect, and isn't melted or annealed with it, so an impurity that was there during growth may be bonded otherwise. Our plane-wave PAW DFT code relaxed each charge at fixed volume and spin, first in r²SCAN (500 eV) from distorted starts and from the neighbouring charges' structures, and then in HSE06 (450 eV) from the best of those, at the k-point (¼, ¼, ¼), with Γ too for the band edges. Spin–orbit coupling and zero-point motion are left out. Charged cells have Kumagai and Oba's correction, and vertical levels that of Gake et al., both in our own code, with the film's dielectric constants from perturbation theory in r²SCAN, at Γ in one to three of its cells.", "known_error": "In our tests, mostly on vacancies, H and main-group guests in oxides and nitrides, a site's thermodynamic level in HSE06 moved by 0.05 eV in VASP at the same structures (root mean square), by 0.2 in a cell four times as large, and by 0.2 with 60% more starts, which moved a mean of six sites by 0.1. Most hardly moved, and a few by 1 eV or more. Those starts moved HSE06's vertical levels by 0.4 eV, and formation energies in both HSE06 and r²SCAN by 0.2, apart from two sites in Si₃N₄. Where we compared them, HSE06's gaps of such cells lay from about 1.5 eV under measured ones (SiO₂ and AlN) to about 1 over (Nb₂O₅), so whether a level near an edge is in a real film's gap isn't settled.", "check_against_measurements": "We found no measured level of an identified defect in an amorphous nitride. In HSE06, eleven vertical levels in amorphous oxides were 0.9 eV from measured absorption, photoemission and detrapping energies (root mean square), which misses our bar of 0.6, though an absorption also has the attraction that these leave out. The error in a change was 1.2 eV, against 2.1 for predicting none. HSE06's thermodynamic levels in two silicate glasses failed against redox potentials in melts: under 80% of pairs were in order, and changes were worse than predicting none. A melt compensates each charge and these cells don't, and the errors follow the defect's charge, by about 1 eV for each unit.", "warnings": ["Some of these results are doubtful; see the notes after them."], "definitions": "A level is the Fermi level at which two relaxed charges are equal in energy, whatever barrier lies between them. A vertical level keeps the atoms of its first charge, and has no attraction between electron and hole. Each method's edges are its own highest filled and lowest empty levels of the same cell with nothing added. They can be tail states, and they and the film's own traps can lie on the miscoordinated atoms that a fast quench leaves. U is the level at which a charge gains an electron less that at which it loses one. It is given only at sites where every carrier is on or beside the defect, so its mean needn't be the difference of the mean levels. A carrier counts as spread if under about half of it lies in a sphere of 15 atoms' volume. So small a cell can't hold a shallow, hydrogen-like state. A state with no unpaired electron is spin-restricted. Each method has its own state of each charge, which is the lowest that it found, except that one with a spread carrier has to be 0.7 eV lower to count, and one with a carrier trapped elsewhere 0.5 eV. Charges that weren't tried can be lower, as the film itself can trap further carriers. A bond is any contact within 0.45 Å of the covalent radii's sum that no third atom bridges at over 80°. Formation energies have the Fermi level at the method's own valence edge, and exchange atoms with O₂ molecules and N₂ molecules. They leave out what the glass itself gained, where undoing the defect shows a gain. An atom's spin or share is that in its Voronoi cell.", "charges_tried": ["+1", "0", "−1"], "site": "5 of 6", "place_angstrom": [2.45, 9.31, 1.1], "bonds_of_the_N_that_was_there_in_r2scan": "Si at 1.70, Si at 1.74, Si at 1.77 Å", "the_host_cells_atoms_by_number_of_bonds_in_r2scan": {"N": {"2": 1, "3": 19}, "O": {"2": 49, "3": 1}, "Si": {"4": 40}}, "structure_before_relaxing_made_from_the_r2scan_host": {"lattice_angstrom": [[11.436, -0.091, 0.064], [-0.092, 11.406, 0.148], [0.065, 0.148, 11.152]], "positions_angstrom": {"N1": [10.45, 8.49, 7.92], "N2": [9.74, 11.21, 1.17], "N3": [2.96, 6.52, 1.05], "N4": [5.6, 7.33, 1.32], "N5": [2.16, 5.39, 9.82], "N6": [3.51, 3.82, 0.92], "N7": [4.33, 5.38, 3.16], "N8": [11.22, 1.05, 9.98], "N9": [0.33, 5.61, 5.06], "N10": [7.03, 7.51, 9.93], "N11": [4.31, 1.19, 1.29], "N12": [8.2, 6.93, 7.5], "N13": [7.2, 0.73, 1.1], "N14": [5.28, 9.98, 1.99], "N15": [6.26, 11.31, 6.02], "N16": [2.19, 2.65, 9.19], "N17": [9.1, 6.66, 4.91], "N18": [1.09, 6.95, 7.54], "N19": [9.8, 6.37, 9.81], "O20": [4.19, 5.6, 5.84], "O21": [6.23, 3.07, 0.58], "O22": [2.22, 8.06, 9.94], "O23": [4.86, 5.73, 10.52], "O24": [0.94, 4.33, 7.57], "O25": [7.29, 8.11, 3.23], "O26": [6.69, 2.39, 7.07], "O27": [11.41, 8.08, 5.4], "O28": [8.11, 5.45, 2.86], "O29": [5.93, 6.0, 7.82], "O30": [3.61, 6.83, 8.09], "O31": [10.62, 11.05, 7.28], "O32": [7.74, 1.95, 4.75], "O33": [1.38, 9.65, 6.94], "O34": [5.77, 0.77, 3.4], "O35": [5.89, 3.79, 4.95], "O36": [8.21, 4.31, 6.11], "O37": [3.22, 10.98, 3.24], "O38": [0.96, 0.05, 1.4], "O39": [11.27, 3.72, 9.96], "O40": [10.38, 4.05, 3.48], "O41": [2.35, 0.18, 10.29], "O42": [8.47, 3.08, 1.95], "O43": [10.83, 7.11, 2.96], "O44": [11.01, 2.24, 1.1], "O45": [3.73, 8.16, 3.11], "O46": [1.71, 4.38, 3.02], "O47": [0.44, 7.33, 0.61], "O48": [10.23, 5.76, 7.17], "O49": [0.22, 10.03, 10.8], "O50": [4.71, 2.51, 9.94], "O51": [1.6, 0.58, 7.84], "O52": [6.08, 8.7, 7.55], "O53": [3.87, 2.71, 3.37], "O54": [4.31, 1.54, 7.54], "O55": [10.2, 5.16, 1.26], "O56": [7.99, 11.05, 3.52], "O57": [0.58, 2.87, 4.9], "O58": [8.27, 10.01, 7.29], "O59": [7.67, 9.54, 1.24], "O60": [1.11, 0.33, 5.26], "O61": [4.05, 4.14, 7.96], "O62": [9.16, 7.47, 0.86], "O63": [9.38, 10.39, 9.61], "O64": [6.46, 6.28, 4.73], "O65": [7.49, 5.68, 11.44], "O66": [6.15, 11.28, 8.44], "O67": [10.83, 0.9, 3.4], "O68": [8.9, 2.52, 10.7], "O69": [1.83, 1.58, 3.05], "Si70": [0.71, 1.43, 4.19], "Si71": [5.82, 1.01, 7.18], "Si72": [3.29, 4.06, 2.65], "Si73": [7.16, 3.13, 5.7], "Si74": [1.98, 7.77, 0.42], "Si75": [6.14, 6.56, 11.08], "Si76": [6.46, 8.71, 1.93], "Si77": [10.53, 6.76, 1.38], "Si78": [0.43, 4.24, 4.03], "Si79": [8.2, 10.95, 1.85], "Si80": [5.21, 5.24, 4.64], "Si81": [10.77, 6.86, 4.54], "Si82": [9.67, 10.0, 8.05], "Si83": [0.43, 5.59, 6.76], "Si84": [7.76, 6.69, 3.84], "Si85": [3.83, 2.69, 8.61], "Si86": [10.4, 10.98, 10.72], "Si87": [9.7, 7.01, 8.34], "Si88": [2.21, 6.85, 8.86], "Si89": [10.54, 2.49, 10.7], "Si90": [0.77, 11.15, 6.87], "Si91": [4.67, 2.62, 0.38], "Si92": [5.69, 0.29, 1.81], "Si93": [3.62, 9.64, 2.38], "Si94": [8.71, 5.83, 6.33], "Si95": [0.4, 8.38, 6.9], "Si96": [3.38, 1.22, 2.77], "Si97": [1.27, 4.06, 9.17], "Si98": [7.68, 2.35, 0.74], "Si99": [6.68, 10.19, 7.3], "Si100": [4.44, 5.62, 7.44], "Si101": [7.05, 0.5, 4.37], "Si102": [8.53, 6.79, 10.74], "Si103": [6.75, 7.35, 8.24], "Si104": [4.18, 6.84, 2.22], "Si105": [1.48, 10.52, 0.4], "Si106": [1.43, 1.13, 9.33], "Si107": [9.27, 4.42, 2.36], "Si108": [3.35, 5.38, 11.11], "Si109": [11.04, 0.76, 1.8], "O110": [2.45, 9.31, 1.1]}}, "gap_in_hse06_ev": 5.08, "gap_in_r2scan_ev": 4.14, "levels": [{"charges": "+1/0", "above_valence_edge_in_hse06_ev": 2.54, "below_conduction_edge_in_hse06_ev": 2.55, "above_valence_edge_in_r2scan_ev": 1.81, "notes_on_hse06": ["Here the spin changes on the atoms beside the O, and hardly on the O itself."]}, {"charges": "0/−1", "above_valence_edge_in_hse06_ev": 2.98, "below_conduction_edge_in_hse06_ev": 2.11, "above_valence_edge_in_r2scan_ev": 2.36, "notes_on_hse06": ["Here a carrier lies mainly on the film's atoms beyond the defect's first neighbours at charge −1, in a trap that the film has anyway or that the defect made."]}], "vertical_levels": [{"from_charge": "0", "to_charge": "+1", "above_valence_edge_in_hse06_ev": 0.44, "below_conduction_edge_in_hse06_ev": 4.64}, {"from_charge": "0", "to_charge": "−1", "above_valence_edge_in_hse06_ev": 5.03, "below_conduction_edge_in_hse06_ev": 0.05}], "states_in_hse06": [{"charge": "+1", "unpaired_electrons": 0, "lowest_of_the_charges_tried_at_fermi_levels": "below 2.54 eV", "formation_energy_in_hse06_ev": -2.83, "formation_energy_in_r2scan_ev": -2.17, "correction_included_in_hse06_ev": 0.34, "bonds_of_the_added_O": "Si at 1.71, Si at 1.79, Si at 1.92 Å", "unpaired_electrons_tried_in_either_method": [0], "starts": {"HSE06": 1, "r²SCAN": 8}, "largest_force_ev_per_angstrom": 0.012, "relaxed_positions_of_atoms_that_moved_over_0.15_angstrom": {"O38": [0.96, -0.1, 1.49], "O51": [1.66, 0.47, 7.91]}}, {"charge": "0", "unpaired_electrons": 1, "carriers": "on or beside the defect", "lowest_of_the_charges_tried_at_fermi_levels": "above 2.54 eV and below 2.98 eV", "formation_energy_in_hse06_ev": -0.3, "formation_energy_in_r2scan_ev": -0.36, "bonds_of_the_added_O": "Si at 1.60, Si at 1.62 Å", "atoms_with_most_spin": [{"atom": "Si93", "spin": 0.59, "from_the_added_atom_angstrom": 2.7, "bonds": "O at 1.68, O at 1.69, N at 1.73 Å"}, {"atom": "O37", "spin": 0.11, "from_the_added_atom_angstrom": 3.9, "bonds": "Si at 1.66, Si at 1.69 Å"}], "other_minima": [{"uncorrected_energy_over_this_in_hse06_ev": -0.45, "unpaired_electrons": 1, "carriers": "some trapped elsewhere in the film"}], "unpaired_electrons_tried_in_either_method": [1], "starts": {"HSE06": 2, "r²SCAN": 16}, "largest_force_ev_per_angstrom": 0.026, "relaxed_positions_of_atoms_that_moved_over_0.15_angstrom": {"N4": [5.53, 7.48, 1.34], "N11": [4.35, 1.25, 1.47], "N14": [5.4, 10.11, 2.35], "O20": [4.27, 5.4, 5.85], "O32": [7.96, 1.95, 4.88], "O34": [6.0, 1.08, 3.44], "O35": [6.05, 3.8, 4.79], "O37": [3.58, 11.28, 3.84], "O38": [0.92, -0.11, 1.39], "O45": [3.75, 8.25, 3.23], "O47": [0.35, 7.19, 0.5], "O49": [0.08, 10.01, 10.68], "O50": [4.65, 2.41, 10.04], "O53": [3.81, 2.87, 3.51], "O65": [7.41, 5.79, 11.5], "Si74": [1.86, 7.65, 0.29], "Si92": [5.77, 0.41, 1.96], "Si93": [3.77, 9.9, 2.88], "Si96": [3.47, 1.35, 2.97], "Si101": [7.2, 0.57, 4.41], "Si105": [1.34, 10.42, 0.3], "O110": [2.15, 9.15, 0.84]}}, {"charge": "−1", "unpaired_electrons": 0, "carriers": "some trapped elsewhere in the film", "lowest_of_the_charges_tried_at_fermi_levels": "above 2.98 eV", "formation_energy_in_hse06_ev": 2.68, "formation_energy_in_r2scan_ev": 2.0, "correction_included_in_hse06_ev": 0.49, "bonds_of_the_added_O": "Si at 1.60, Si at 1.62 Å", "trapped_pairs": [{"what": "a pair of electrons", "mainly_on": [{"atom": "Si93", "share": 0.61, "from_the_added_atom_angstrom": 3.8, "bonds": "O at 1.79, O at 1.80, N at 1.87 Å"}]}], "other_minima": [{"uncorrected_energy_over_this_in_hse06_ev": 0.55, "unpaired_electrons": 0, "carriers": "on or beside the defect"}, {"uncorrected_energy_over_this_in_hse06_ev": 0.8, "unpaired_electrons": 0, "carriers": "on or beside the defect"}], "unpaired_electrons_tried_in_either_method": [0, 2], "starts": {"HSE06": 4, "r²SCAN": 19}, "largest_force_ev_per_angstrom": 0.02, "relaxed_positions_of_atoms_that_moved_over_0.15_angstrom": {"N4": [5.55, 7.48, 1.34], "N14": [5.46, 10.08, 2.52], "O20": [4.25, 5.46, 5.84], "O32": [7.95, 2.0, 4.86], "O34": [5.99, 1.09, 3.44], "O35": [6.01, 3.81, 4.82], "O37": [3.49, 11.27, 3.72], "O38": [0.91, -0.12, 1.42], "O47": [0.38, 7.22, 0.52], "O49": [0.1, 10.02, 10.7], "O53": [3.8, 2.84, 3.46], "Si74": [1.89, 7.69, 0.32], "Si92": [5.71, 0.34, 1.99], "Si93": [4.34, 9.72, 3.97], "Si96": [3.42, 1.31, 2.9], "Si101": [7.2, 0.6, 4.39], "Si104": [4.11, 7.01, 2.25], "Si105": [1.36, 10.43, 0.34], "O110": [2.19, 9.18, 0.87]}}], "notes_on_the_results": {"warnings": ["HSE06 often shares a hole between two O in silica, as at five of our six sites of Al there, where spin resonance finds it on one.", "In Si₃N₄, in both HSE06 and r²SCAN, a longer search lowered a few sites of defects in place of N by 2 eV or more, as the network rebonded about them, so these formation energies are the least settled."]}}